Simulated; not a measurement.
{"series": "Ions by the loss of I from CClIX, in the gas", "what_changes": "the ligand X", "about": "These values are gathered from the members' own records, and the series may have further members that aren't given here. A pair of members is compared in the methods that have both. The methods disagree on it if two put it in opposite orders, each by more than any stated margin, and it's otherwise too close to tell if one is within that margin. Signs are counted likewise. A percentage is null where the mean size is within the margin. Agreement between methods doesn't show that they're right.", "quantities": [{"quantity": "the threshold at 0 K of dissociative attachment, with the electron on what is lost, in eV", "methods_and_checks": ["A threshold is the least energy that an electron has to bring for the parts at rest, with no barrier or resonance calculated, and a negative one means that the step gives out energy. Single points in PySCF, in a triple-zeta basis with diffuse functions (quadruple zeta for CCSD(T)), on ωB97X-D3(BJ) structures, with a shared spin–orbit shift and, unless the value is vertical, zero-point energy. A member may never have been made. Each ion has the lowest form that any start reached. Other isomers weren't searched for, and may lie lower. Thresholds of attachment aren't checked against measurements."], "members": [{"member": "e⁻ + CHClI → CHCl + I⁻ (X = H)", "note": "The methods disagree on the spin of CHCl: the triplet is lower in PBE0-D3(BJ), by up to 0.04 eV. The relaxed CHCl is taken as the singlet in every method. In the reference determinant of CCSD(T), CHCl is a mixture of spins (⟨S²⟩ is 0.42, against 0.00 for a pure singlet), which makes CCSD(T) less sure.", "ωB97M-V": -0.68, "PBE0-D3(BJ)": -0.3, "r²SCAN-D4": -0.49, "B2GP-PLYP-D3(BJ)": -0.49, "CCSD(T)": -0.62}, {"member": "e⁻ + CFClI → CFCl + I⁻ (X = F)", "ωB97M-V": -1.82, "PBE0-D3(BJ)": -1.44, "r²SCAN-D4": -1.47, "B2GP-PLYP-D3(BJ)": -1.6, "CCSD(T)": -1.79}, {"member": "e⁻ + CClBrI → CClBr + I⁻ (X = Br)", "ωB97M-V": -1.35, "PBE0-D3(BJ)": -1.06, "r²SCAN-D4": -1.17, "B2GP-PLYP-D3(BJ)": -1.15, "CCSD(T)": -1.36}], "agreement": {"margin": 0.05, "all methods": {"on_each_member's_sign": {"agree": 3, "disagree": 0}, "on_each_pair's_order": {"agree": 3, "disagree": 0}}, "PBE0-D3(BJ) against ωB97M-V": {"on_each_member's_sign": {"agree": 3, "disagree": 0}, "on_each_pair's_order": {"agree": 3, "disagree": 0}, "mean_difference": 0.35, "mean_absolute_difference_as_percent_of_the_mean_size": 27.3, "mean_absolute_difference_in_changes_between_members_as_percent_of_their_mean_size": 7.9}, "r²SCAN-D4 against ωB97M-V": {"on_each_member's_sign": {"agree": 3, "disagree": 0}, "on_each_pair's_order": {"agree": 3, "disagree": 0}, "mean_difference": 0.24, "mean_absolute_difference_as_percent_of_the_mean_size": 18.7, "mean_absolute_difference_in_changes_between_members_as_percent_of_their_mean_size": 14.9}, "B2GP-PLYP-D3(BJ) against ωB97M-V": {"on_each_member's_sign": {"agree": 3, "disagree": 0}, "on_each_pair's_order": {"agree": 3, "disagree": 0}, "mean_difference": 0.203, "mean_absolute_difference_as_percent_of_the_mean_size": 15.8, "mean_absolute_difference_in_changes_between_members_as_percent_of_their_mean_size": 2.6}, "CCSD(T) against ωB97M-V": {"on_each_member's_sign": {"agree": 3, "disagree": 0}, "on_each_pair's_order": {"agree": 3, "disagree": 0}, "mean_difference": 0.0267, "mean_absolute_difference_as_percent_of_the_mean_size": 2.6, "mean_absolute_difference_in_changes_between_members_as_percent_of_their_mean_size": 6.1}}}, {"quantity": "the threshold at 0 K of dissociative ionisation, in eV", "methods_and_checks": ["A threshold is the least energy that an electron has to bring for the parts at rest, with no barrier or resonance calculated, and a negative one means that the step gives out energy. Single points in PySCF, in a triple-zeta basis with diffuse functions (quadruple zeta for CCSD(T)), on ωB97X-D3(BJ) structures, with a shared spin–orbit shift and, unless the value is vertical, zero-point energy. A member may never have been made. Each ion has the lowest form that any start reached. Other isomers weren't searched for, and may lie lower. The check that follows covers only the members that are marked as within it. On 16 measured thresholds of dissociative ionisation (of halomethanes, three hydrides and three carbonyls), ωB97M-V is off by a mean of 0.25 eV (2.1%), which passes the limit of 3% that was set beforehand, as do its trends."], "members": [{"member": "e⁻ + CHClI → CHCl⁺ + I + 2 e⁻ (X = H)", "ωB97M-V": 11.39, "PBE0-D3(BJ)": 11.65, "r²SCAN-D4": 11.6, "B2GP-PLYP-D3(BJ)": 11.43, "CCSD(T)": 11.44}, {"member": "e⁻ + CFClI → CFCl⁺ + I + 2 e⁻ (X = F)", "ωB97M-V": 11.22, "PBE0-D3(BJ)": 11.43, "r²SCAN-D4": 11.36, "B2GP-PLYP-D3(BJ)": 11.29, "CCSD(T)": 11.31}, {"member": "e⁻ + CClBrI → CClBr⁺ + I + 2 e⁻ (X = Br)", "ωB97M-V": 10.55, "PBE0-D3(BJ)": 10.69, "r²SCAN-D4": 10.56, "B2GP-PLYP-D3(BJ)": 10.59, "CCSD(T)": 10.61}], "agreement": {"margin": 0.05, "all methods": {"on_each_member's_sign": {"agree": 3, "disagree": 0}, "on_each_pair's_order": {"agree": 3, "disagree": 0}}, "PBE0-D3(BJ) against ωB97M-V": {"on_each_member's_sign": {"agree": 3, "disagree": 0}, "on_each_pair's_order": {"agree": 3, "disagree": 0}, "mean_difference": 0.203, "mean_absolute_difference_as_percent_of_the_mean_size": 1.8, "mean_absolute_difference_in_changes_between_members_as_percent_of_their_mean_size": 14.3}, "r²SCAN-D4 against ωB97M-V": {"on_each_member's_sign": {"agree": 3, "disagree": 0}, "on_each_pair's_order": {"agree": 3, "disagree": 0}, "mean_difference": 0.12, "mean_absolute_difference_as_percent_of_the_mean_size": 1.1, "mean_absolute_difference_in_changes_between_members_as_percent_of_their_mean_size": 23.8}, "B2GP-PLYP-D3(BJ) against ωB97M-V": {"on_each_member's_sign": {"agree": 3, "disagree": 0}, "on_each_pair's_order": {"agree": 3, "disagree": 0}, "mean_difference": 0.05, "mean_absolute_difference_as_percent_of_the_mean_size": 0.5, "mean_absolute_difference_in_changes_between_members_as_percent_of_their_mean_size": 3.6}, "CCSD(T) against ωB97M-V": {"on_each_member's_sign": {"agree": 3, "disagree": 0}, "on_each_pair's_order": {"agree": 3, "disagree": 0}, "mean_difference": 0.0667, "mean_absolute_difference_as_percent_of_the_mean_size": 0.6, "mean_absolute_difference_in_changes_between_members_as_percent_of_their_mean_size": 4.8}}}, {"quantity": "the threshold at 0 K of dissociative attachment, with the electron on what remains, in eV", "methods_and_checks": ["A threshold is the least energy that an electron has to bring for the parts at rest, with no barrier or resonance calculated, and a negative one means that the step gives out energy. Single points in PySCF, in a triple-zeta basis with diffuse functions (quadruple zeta for CCSD(T)), on ωB97X-D3(BJ) structures, with a shared spin–orbit shift and, unless the value is vertical, zero-point energy. A member may never have been made. Each ion has the lowest form that any start reached. Other isomers weren't searched for, and may lie lower. Thresholds of attachment aren't checked against measurements."], "members": [{"member": "e⁻ + CHClI → CHCl⁻ + I (X = H)", "ωB97M-V": 1.07, "PBE0-D3(BJ)": 1.32, "r²SCAN-D4": 1.22, "B2GP-PLYP-D3(BJ)": 1.18, "CCSD(T)": 1.08}, {"member": "e⁻ + CFClI → CFCl⁻ + I (X = F)", "ωB97M-V": 0.11, "PBE0-D3(BJ)": 0.38, "r²SCAN-D4": 0.28, "B2GP-PLYP-D3(BJ)": 0.22, "CCSD(T)": 0.15}, {"member": "e⁻ + CClBrI → CClBr⁻ + I (X = Br)", "ωB97M-V": -0.14, "PBE0-D3(BJ)": 0.05, "r²SCAN-D4": -0.11, "B2GP-PLYP-D3(BJ)": -0.04, "CCSD(T)": -0.16}], "agreement": {"margin": 0.05, "all methods": {"on_each_member's_sign": {"agree": 2, "disagree": 0, "too_close_to_tell": 1}, "on_each_pair's_order": {"agree": 3, "disagree": 0}}, "PBE0-D3(BJ) against ωB97M-V": {"on_each_member's_sign": {"agree": 2, "disagree": 0, "too_close_to_tell": 1}, "on_each_pair's_order": {"agree": 3, "disagree": 0}, "mean_difference": 0.237, "mean_absolute_difference_as_percent_of_the_mean_size": 53.8, "mean_absolute_difference_in_changes_between_members_as_percent_of_their_mean_size": 6.6}, "r²SCAN-D4 against ωB97M-V": {"on_each_member's_sign": {"agree": 3, "disagree": 0}, "on_each_pair's_order": {"agree": 3, "disagree": 0}, "mean_difference": 0.117, "mean_absolute_difference_as_percent_of_the_mean_size": 26.5, "mean_absolute_difference_in_changes_between_members_as_percent_of_their_mean_size": 11.6}, "B2GP-PLYP-D3(BJ) against ωB97M-V": {"on_each_member's_sign": {"agree": 2, "disagree": 0, "too_close_to_tell": 1}, "on_each_pair's_order": {"agree": 3, "disagree": 0}, "mean_difference": 0.107, "mean_absolute_difference_as_percent_of_the_mean_size": 24.2, "mean_absolute_difference_in_changes_between_members_as_percent_of_their_mean_size": 0.8}, "CCSD(T) against ωB97M-V": {"on_each_member's_sign": {"agree": 3, "disagree": 0}, "on_each_pair's_order": {"agree": 3, "disagree": 0}, "mean_difference": 0.01, "mean_absolute_difference_as_percent_of_the_mean_size": 5.3, "mean_absolute_difference_in_changes_between_members_as_percent_of_their_mean_size": 5.0}}}]}